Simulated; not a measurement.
{"formula": "SrGa2Se2S2", "space_group": "Cccm", "property": "lattice thermal conductivity", "of": {"temperature_K": 600}, "method": {"name": "the phonons' Boltzmann equation with three-phonon, four-phonon and isotope scattering, and wave-like tunnelling between branches, on forces from r²SCAN+rVV10", "program": "The DFT code, phono3py 4.13 and FourPhonon 1.3, with our own scripts for the force constants", "known_error": "In our test of r²SCAN near 300 K on 7 crystals with such strongly damped phonons, it was typically a factor of 1.4 from the measured value, and mostly too low."}, "notes": ["Se and S are ordered here on sites with like surroundings, over which a real sample may mix them at random. The conductivity is the ordered model's. Scattering by disorder is left out, so the disordered alloy's may be several times lower, above all where it mixes unlike masses.", "The conductivity is a mean over directions, for the perfect lattice as it is at 0 K, whether or not that survives to this temperature.", "The force constants were fitted to the forces in 100 randomly displaced supercells, with Born charges found by perturbation theory with r²SCAN.", "The strongest bonds set the cubic forces' share, which says little of a loosely held atom.", "The carriers' medians are weighted by the heat that each mode carries, and that of the free path needn't be the product of the other two. These medians follow whichever modes still carry the heat, so more scattering can raise them.", "The carriers' speed along a direction is only its part that way, and the figures that name no direction are of the mean.", "Branches are counted from the lowest at each wavevector.", "The phonons' mesh has 550 wavevectors, and a listed mode's share of the heat is that of all its equivalent wavevectors together. The modes nearest Γ also stand for the longer waves that the mesh misses, so their shares, and those of the lowest frequencies, depend on the mesh.", "Tunnelling between branches is in the conductivity, and is left out of the shares of the heat and of the medians.", "Wavevectors q are in the reciprocal axes of the conventional cell.", "The remaining notes are on the crystal's structure and ground state.", "The gap in r²SCAN+rVV10 is typically 20 to 30% too narrow, by our tests."], "caution": "Some of these results are doubtful; see the notes after them.", "structure": {"cell": {"a": 6.145, "b": 10.638, "c": 10.711}, "sites": [["Sr", "4a", 0, 0, 0.25], ["Ga", "8l", 0.0061, 0.2637, 0], ["Se", "8k", 0.25, 0.25, 0.3296], ["S", "8l", 0.2292, 0.0873, 0]], "relaxed_in": "r²SCAN+rVV10", "starting_structure": "a calculated one, made by putting other elements into a structure from the Materials Project or the Crystallography Open Database and relaxing it with the learned potential PET-OMat"}, "values": {"conductivity_W_per_m_K": 1.6, "conductivity_by_axis_W_per_m_K": {"a": 2.4, "b": 1.2, "c": 1.2}, "isotopically_pure_conductivity_W_per_m_K": 1.6, "conductivity_in_100_nm_grains_W_per_m_K": 1.2, "conductivity_by_axis_within_one_100_nm_grain_W_per_m_K": {"a": 1.9, "b": 0.98, "c": 0.89}, "frequency_below_which_heat_is_carried_in_100_nm_grains_cm-1": {"50%": 50, "90%": 160}, "percent_of_heat_by_the_lowest_three_branches_in_100_nm_grains": 57, "lattice_thermal_diffusivity_mm2_per_s": 0.97, "isochoric_heat_capacity_MJ_per_m3_K": 1.62, "heat_carriers": {"median_free_path_nm": 15, "median_speed_km_per_s": 2.1, "median_lifetime_ps": 7.3, "percent_of_heat_capacity_that_carries_half_the_heat": 1.1}, "heat_carriers_along_the_best_direction": {"median_speed_km_per_s": 1.6, "median_lifetime_ps": 5.3, "percent_of_heat_capacity_that_carries_half_the_heat": 1.0}, "heat_carriers_along_the_worst_direction": {"median_speed_km_per_s": 1.6, "median_lifetime_ps": 8.5, "percent_of_heat_capacity_that_carries_half_the_heat": 0.36}, "frequency_below_which_heat_is_carried_cm-1": {"50%": 41, "90%": 137}, "percent_of_heat_by_frequency_cm-1": {"0 to 25": 22, "25 to 50": 39, "50 to 75": 17, "75 to 100": 9, "100 to 125": 3, "125 to 150": 3, "150 to 175": 3, "175 to 200": 0, "200 to 225": 1, "over 225": 5}, "percent_of_heat_by_branch": {"1": 18, "2": 25, "3": 22, "4": 4, "5": 4, "6": 1, "7 to 42": 25}, "modes_that_carry_the_most_heat": [{"branch": 3, "at": "q = (1/11, 0, 0)", "equivalent_wavevectors": 2, "frequency_cm-1": 25, "speed_km_per_s": 5.0, "lifetime_ps": 49, "percent_of_heat": 5.2}, {"branch": 2, "at": "q = (1/11, 0, 1/5)", "equivalent_wavevectors": 4, "frequency_cm-1": 21, "speed_km_per_s": 2.5, "lifetime_ps": 40, "percent_of_heat": 2.5}, {"branch": 3, "at": "q = (1/11, 0, 1/5)", "equivalent_wavevectors": 4, "frequency_cm-1": 33, "speed_km_per_s": 4.1, "lifetime_ps": 15, "percent_of_heat": 2.5}, {"branch": 2, "at": "q = (1/11, 1/5, 0)", "equivalent_wavevectors": 4, "frequency_cm-1": 21, "speed_km_per_s": 2.5, "lifetime_ps": 35, "percent_of_heat": 2.2}, {"branch": 3, "at": "q = (0, 0, 1/5)", "equivalent_wavevectors": 2, "frequency_cm-1": 24, "speed_km_per_s": 3.8, "lifetime_ps": 24, "percent_of_heat": 2.1}, {"branch": 2, "at": "q = (1/11, 1/5, 1/5)", "equivalent_wavevectors": 8, "frequency_cm-1": 26, "speed_km_per_s": 2.4, "lifetime_ps": 20, "percent_of_heat": 2.0}, {"branch": 3, "at": "q = (1/11, 1/5, 1/5)", "equivalent_wavevectors": 8, "frequency_cm-1": 39, "speed_km_per_s": 3.8, "lifetime_ps": 7.3, "percent_of_heat": 1.9}, {"branch": 3, "at": "q = (1/11, 1/5, 0)", "equivalent_wavevectors": 4, "frequency_cm-1": 33, "speed_km_per_s": 4.2, "lifetime_ps": 11, "percent_of_heat": 1.8}], "heat_capacity_weighted_anharmonic_linewidth_percent_of_frequency": 4.0, "cubic_forces_at_classical_thermal_displacements_percent_of_harmonic": 26, "four_phonon_percent_of_heat_carrying_phonons_scattering": 12, "tunnelling_percent_of_conductivity": 10}, "ground_state": {"method": "r²SCAN+rVV10", "program": "dft", "energy_above_hull_meV_per_atom": 15, "magnetic_order": "none"}, "notes_on_the_results": {"notes": ["The conductivity would be 14% higher without four-phonon scattering, and unchanged in the relaxation-time approximation.", "Our own correction for the longest sound waves, which phono3py's mesh samples poorly, gives 11% of the conductivity.", "The grains' walls are taken to scatter every phonon. The conductivity in grains includes 0.16 W/(m K) of tunnelling, which was calculated again with the walls' scattering added to the modes' widths. The values by axis within one grain include tunnelling.", "Tunnelling isn't calculated again for the mean values without four-phonon scattering and with one isotope of each element, but is held at 0.16 W/(m K).", "By the fitted force constants, the lowest optical mode at Γ is 54 cm⁻¹, with 69% of its kinetic energy on Sr and 27% on Se; and the lowest mode of the waves that double the cell, at q = (0, 0, 1/2), is 31 cm⁻¹, moving the atoms mostly along b, with 37% of its kinetic energy on Se, 29% on Ga, 21% on Sr and 14% on S. Under 40 cm⁻¹ the fit can be off by tens of cm⁻¹, and can hide a weak instability. A mode can be low because its atoms are heavy, so these shares needn't show which atom is held most loosely.", "At 600 K its phonons are strongly damped. Heat then also shifts their frequencies, which is left out, and can change the value by a third or more.", "A separate calculation of its harmonic spectrum, by frozen waves, found no imaginary mode at its own wavevectors."]}, "run_times": {"this_property": ["Drawing of randomly displaced supercells: 2 s on 4 vCPUs (AMD EPYC).", "r²SCAN+rVV10 single point, 104 runs: from 9 s (42 atoms, 6 k-points) to 38 s (70 atoms, 12 k-points) on 16 vCPUs (AMD EPYC), summing to 30 min.", "r²SCAN DFPT permittivity and Born charges with their ground state (14 atoms, 48 k-points, further k-points of its own for the field's response): 36 s on 16 vCPUs (AMD EPYC).", "phono3py and FourPhonon, phonon Boltzmann transport with three-phonon scattering and randomly sampled four-phonon processes, after a fit of force constants to given forces (14 atoms, 550 three-phonon q-points): 5.8 min on 16 vCPUs (AMD EPYC).", "Together these used 9.8 vCPU-hours."]}}